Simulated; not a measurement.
{"formula": "SnGe7", "space_group": "P-43m", "property": "surface energy and work function", "of": {"face": "(1 0 0)", "termination": "half a plane of SnGe, with 2 Ge at 1.50 Å beneath it as cut"}, "method": {"name": "r²SCAN on a slab", "program": "dft", "known_error": "In our r²SCAN tests, work functions were 0.2 eV too low on average and up to 0.7 (37 faces of 16 crystals), and five elements' mean surface energies within 21% of measurement; compounds' are untested."}, "notes": ["The surface stress is rough: in our test on one face of a metal, it went from 0.8 to 1.9 N/m with the mesh and the thickness.", "The cut leaves half of one plane on each side, and a face that ends in a whole plane can have very different values.", "The cut breaks 6.0 Ge–Ge (2.48 Å) and 6.0 Sn–Ge (2.59 Å) bonds per nm², for the two new faces together.", "The slab is bare and stoichiometric. A learned potential (PET-OMat) chose its cut and starting positions, from which r²SCAN relaxed it. A reconstruction may have been missed, and no other thickness was tried.", "The values leave out spin–orbit coupling.", "The remaining notes are on the crystal's structure and ground state.", "r²SCAN puts grey tin, the reference for Sn, about 0.1 eV per atom too far below white tin, the metal (against the real difference in Mehl et al., arXiv:2010.07168). So a metal's formation energy can be about 0.1 eV too high for each Sn atom, as our fit to measured intermetallics also finds, with a wide scatter. That changes its energy above the hull only where elemental Sn is a competing phase."], "caution": "Some of these results are doubtful; see the notes after them.", "structure": {"cell": {"a": 5.795}, "sites": [["Sn", "1a", 0, 0, 0], ["Ge", "3c", 0, 0.5, 0.5], ["Ge", "4e", 0.2584, 0.2584, 0.2584]], "relaxed_in": "r²SCAN", "starting_structure": "an ordered model of a disordered alloy, made by putting other elements into a structure from the Materials Project or the Crystallography Open Database and relaxing it with the learned potential PET-OMat", "slab": {"atoms": 48, "thickness_A": 17.4, "surface_cell": {"a": 5.79, "b": 11.59, "gamma": 90.0}}}, "values": {"surface_energy_J_per_m2": 1.01, "work_function_eV": null, "tensile_surface_stress_averaged_over_directions_N_per_m": 1.4, "outer_atoms_move_out_from_slab_middle_A": {"Sn": -0.57, "Ge": -0.03}}, "ground_state": {"method": "r²SCAN", "program": "dft", "energy_above_hull_meV_per_atom": 35, "magnetic_order": "none"}, "notes_on_the_results": {"notes": ["The crystal has next to no gap, but the slab has one of 0.43 eV, and its Fermi level is taken at the middle of that. So its levels are unreliable, and aren't given as values.", "Relaxing forms new Ge–Ge bonds of 2.76 Å in place of severed ones.", "It moves Sn atoms by up to 1.3 Å, so the values are of a face that has rearranged, and may no longer end as it was cut.", "Another cut of this face gives 0.99 J/m², as the mean of its two sides.", "Another cut of this face gives 1.02 J/m².", "The remaining notes are on the crystal's structure and ground state.", "The ground state's bands, in r²SCAN, touch or overlap only slightly, and that functional can close a real gap."]}, "run_times": {"this_property": ["The learned potential PET-OMat, first guess at the structure, which DFT may not use (8 atoms): 7 s on 4 vCPUs (Intel Xeon).", "The learned potential PET-OMat, screening and relaxations of candidate slabs, 3 runs (at most 112 atoms): from 36 s (1 face) to 2.8 min (9 faces) on 16 vCPUs (AMD EPYC), summing to 4.6 min.", "r²SCAN relaxation in a fixed cell, 5 runs (cell with vacuum): from 46 s (32 atoms, 25 k-points, 7 steps) to 2.8 min (48 atoms, 28 k-points, 6 steps) on 16 vCPUs (AMD EPYC), summing to 8.9 min.", "r²SCAN single point, 7 runs: from 25 s (16 atoms, 588 k-points) to 2.4 min (48 atoms, 50 k-points, cell with vacuum) on 16 vCPUs (AMD EPYC), summing to 8.7 min.", "r²SCAN single point, 2 runs (8 atoms): 69 s (980 k-points) and 90 s (1,120 k-points) on 4 vCPUs (AMD EPYC).", "r²SCAN single point with band energies, 2 runs (48 atoms, 50 k-points, bands at 18 k-points, cell with vacuum): 2.5 to 3.0 min each on 16 vCPUs (AMD EPYC).", "Together these used 7.6 vCPU-hours.", "These runs were for 5 cuts of its faces together."]}}